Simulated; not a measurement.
{"property": "how strain changes a hop's barrier", "host": "zircon-type HfSiO4", "formula": "HfSiO4", "defect": "an interstitial Ti", "symbol": "Ti_i", "method": "Plane-wave PAW DFT, in a supercell of 180 sites with one k-point away from Γ, Gaussian smearing of 0.01 eV and no symmetry, at 0 K and without vibrations, dispersion or spin–orbit coupling. The starts are the lowest form and the highest saddle of the lowest path for long-range travel that a search with elastic bands had found in r²SCAN, without strain and with an older build. r²SCAN relaxed the atoms to 0.005 eV/Å without strain, and to 0.01 at each strain of the series. The saddle, to twice those forces, came from a minimum-mode search that tested its curvature and order once but not its ends, and was mostly followed by relaxations across that mode and our own Newton steps along it. HSE06 and PBEsol each moved the atoms again, without strain. Each method has its own lattice and elastic constants, and its cutoff's middle is 570 eV in r²SCAN, 510 eV in HSE06 and 510 eV in PBEsol. Each relaxed cell was searched for lower electronic states. A strained one starts from the unstrained structure and magnetic order, so another form may come lower under strain. Dipoles come from the stress less the perfect supercell's, averaged over the defect's own symmetry. Charged formation energies have Kumagai and Oba's correction, with r²SCAN's static permittivity and its slope in the strain. Their dipoles take the band edge's own slope, in place of the program's estimated offset. A barrier is a plain difference of energies.", "known_error": "This kind missed its check against measurements. The main methods missed five measured migration volumes, all small, by 93% of their mean size on average. Only one was in a host with a gap, germanium, where r²SCAN has the right sign but over twice the size. No saddle's anisotropy was checked. A migration volume can depend on the supercell's size, mostly in oxides and Ge. In r²SCAN a larger supercell changed 13 of 77 migration volumes by over 10% and 0.5 Å³, with a median of 19% among those. Ten of them were among the 32 in oxides, and two among the five in Ge.", "definitions": "Strain and stress are positive in tension. The conventional cell's a lies along x and its b in the plane of x and y, and tensors are listed as xx, yy, zz, yz, xz and xy. The elastic dipole is minus the formation energy's slope in the strain, with the atoms' chemical potentials fixed. The relaxation volume is that energy's slope in the pressure, where 1 Å³ is 6.24 meV/GPa. It's the crystal's change of volume at a fixed number of sites. An atom's listed neighbours are only its nearest, and may leave out bonds that are over about a tenth longer. A charged defect's values depend on where its electrons go, and have the Fermi level tied to the valence band's top unless they name the conduction band. Where a strain splits either edge, dipoles and slopes take its mean. The barrier is the saddle's energy over the lowest form's, which needn't lie beside it, and leaves out the defect's formation. The migration dipole is the saddle's less the mean over the lowest form's orientations, and a positive migration volume means that pressure raises the barrier. Under biaxial strain the crystal is a film on the named plane with a free face, and under uniaxial stress a bar along the named direction with free sides, both by linear elasticity. Slopes are for the printed orientation under each equivalent plane or direction. The series takes at each sign the one that lowers the energy most, as if the defect could turn, and does so for the form and the saddle separately, so it gives the easiest copy of this hop, which needn't be enough for long-range travel. The barrier's slopes hold only while a strain splits the lowest form's orientations by less than kT.", "notes": ["In the search its energy depended noticeably on the supercell's size.", "Another saddle on the path lay within 0.15 eV of this one, and could become the highest under strain.", "This charge needn't be the stable one at a given Fermi level.", "Without strain, one such path runs only along one line, or any equivalent one, and the search found none as low that spreads further."], "host_crystal": {"space_group": "I4_1/amd", "a_b_c_Å": {"r²SCAN": [6.581, 6.581, 5.971], "HSE06": [6.591, 6.591, 5.958], "PBEsol": [6.582, 6.582, 5.965]}, "volume_per_atom_Å3": {"r²SCAN": 10.78, "HSE06": 10.78, "PBEsol": 10.77}, "bulk_modulus_GPa": {"r²SCAN": 235, "HSE06": 231, "PBEsol": 226}, "elastic_constants_in_r²SCAN_GPa": {"C11": 448, "C12": 69, "C13": 156, "C33": 501, "C44": 117, "C66": 53}, "band_gap_eV": {"r²SCAN": 5.99, "HSE06": 7.24, "PBEsol": 5.37}, "gap_under_pressure_meV_per_GPa": {"r²SCAN": 24.8, "HSE06": 24.6, "PBEsol": 22.8}}, "lowest_form": {"charge": 4, "net_spin_μB": 0, "structure_in_r²SCAN": {"point_group_within_0.1_Å": "1", "in_words": "One Ti lies between the sites, with 2 O at 1.75 to 1.76 Å and 3 O at 2.02 to 2.07 Å. One Si lies between the sites, with 4 O at 1.58 to 1.69 Å. A site of Si, which in the perfect crystal has 4 neighbours at a mean 1.62 Å, is empty, with 4 O at 1.70 to 1.78 Å from its middle. The host's other largest moves are O by 0.53 Å, O by 0.42 Å, O by 0.40 Å and O by 0.38 Å.", "nearest_atoms_Å": ["Ti 1.28 1.13 0.24", "Si -1.29 -1.20 -0.13", "O -1.29 -0.11 -1.28", "O -0.20 -1.19 1.02", "O -2.89 -1.14 0.40", "O -1.21 -2.81 -0.63", "O 1.31 0.14 -1.21", "O -0.25 1.39 1.05", "O 1.21 2.99 -0.54", "O 3.32 1.25 0.26", "O 1.89 0.16 1.97"]}, "Bader_charges_and_volumes_in_r²SCAN": "Ti +2.24 e and 7.2 Å³; Si +3.31 e and 2.8 Å³; the perfect host's Hf +2.81 e and 9.4 Å³; the perfect host's O -1.53 e and 13.1 Å³; the perfect host's Si +3.32 e and 2.8 Å³", "elastic_dipole_eV": {"r²SCAN": [25.7, 16.3, 25.1, -0.3, 2.0, -2.0], "HSE06": [25.9, 16.2, 25.9, -0.4, 2.1, -1.8], "PBEsol": [23.6, 14.9, 23.9, -0.3, 2.0, -2.1]}, "relaxation_volume_Å3": {"r²SCAN": 14.9, "HSE06": 15.3, "PBEsol": 14.4}, "relaxation_volume_with_the_Fermi_level_at_the_conduction_band_Å3": {"r²SCAN": 30.8, "HSE06": 31.1, "PBEsol": 29.0}}, "saddle": {"charge": 4, "net_spin_μB": 0, "structure_in_r²SCAN": {"point_group_within_0.1_Å": "1", "in_words": "One Ti lies between the sites, with 6 O at 1.80 to 2.00 Å and 1 Si at 2.60 Å. The host's other largest moves are O by 0.74 Å, Si by 0.45 Å, O by 0.43 Å and O by 0.42 Å.", "nearest_atoms_Å": ["Ti 0.00 0.00 0.00", "O 1.74 -0.35 0.31", "O -1.90 -0.28 -0.29", "O 0.23 -1.26 -1.47", "O 0.35 1.58 -1.11", "O -0.48 1.57 1.12", "O -0.42 -1.31 1.45", "Si -1.90 -1.61 0.74", "Si 1.70 -1.85 -0.95", "O 1.49 -3.18 -2.67"]}, "Bader_charges_and_volumes_in_r²SCAN": "Ti +2.26 e and 6.5 Å³", "elastic_dipole_eV": {"r²SCAN": [29.8, 16.5, 20.6, -0.4, -1.4, 1.3], "HSE06": [30.0, 16.3, 21.3, -0.4, -1.3, 1.3], "PBEsol": [27.6, 15.2, 20.0, -0.5, -2.0, 1.2]}, "relaxation_volume_Å3": {"r²SCAN": 15.4, "HSE06": 15.8, "PBEsol": 14.9}, "relaxation_volume_with_the_Fermi_level_at_the_conduction_band_Å3": {"r²SCAN": 31.3, "HSE06": 31.5, "PBEsol": 29.5}}, "hop": {"largest_moves_between_its_ends": "Si by (0.1, 0.6, 0.5) Å", "barrier_eV": {"r²SCAN": 1.12, "HSE06": 1.13, "PBEsol": 1.0}, "migration_dipole_eV": {"r²SCAN": [8.7, -4.6, -4.6, -0.4, -1.4, 1.3], "HSE06": [8.8, -4.9, -4.8, -0.4, -1.3, 1.3], "PBEsol": [8.2, -4.1, -4.0, -0.5, -2.0, 1.2]}, "migration_volume_Å3": {"r²SCAN": 0.4, "HSE06": 0.3, "PBEsol": 0.5}, "slopes_of_the_barrier": {"meV_per_%_of_biaxial_strain": {"(0 0 1)": {"r²SCAN": -70, "HSE06": -68, "PBEsol": -66}}, "meV_per_%_of_strain_under_uniaxial_stress": {"[1 0 0]": {"r²SCAN": -103, "HSE06": -104, "PBEsol": -97}, "[0 1 0]": {"r²SCAN": 37, "HSE06": 39, "PBEsol": 34}}}, "classical_rates_with_an_assumed_prefactor_of_1e13_per_s": {"at_400_°C": {"log10_of_hops_per_s": {"r²SCAN": 4.6, "HSE06": 4.5, "PBEsol": 5.5}, "factor_at_1_GPa_of_pressure": {"r²SCAN": 0.96, "HSE06": 0.96, "PBEsol": 0.95}, "range_of_the_methods_in_decades": 1.0}}}, "agreement_of_the_methods": "Each of the defect's volumes and slopes has 3 methods. Of the 7 that aren't close to zero, they agree on every sign, and their range is a median 6% of the largest size.", "series_in_r²SCAN": {"hydrostatic_pressure": {"volume_change_%": [-1.5, 0.0, 1.5], "pressure_GPa": [3.67, 0.0, -3.39], "lowest_form": {"mean_distance_from_Ti_to_its_2_nearest_O_Å": [1.751, 1.755, 1.759]}, "saddle": {"mean_distance_from_Ti_to_its_6_nearest_O_Å": [1.934, 1.94, 1.945]}, "barrier_eV": [1.129, 1.119, 1.113]}, "biaxial_strain_on_(0 0 1)": {"strain_%": [-2.0, -1.0, 0.0, 1.0, 2.0], "stress_GPa": [-9.27, -4.41, 0.0, 3.98, 7.53], "volume_change_per_unit_strain": 1.38, "lowest_form": {"mean_distance_from_Ti_to_its_2_nearest_O_Å": [1.754, 1.754, 1.755, 1.757, 1.759]}, "saddle": {"mean_distance_from_Ti_to_its_6_nearest_O_Å": [1.927, 1.933, 1.94, 1.946, 1.953]}, "barrier_eV": [1.286, 1.194, 1.119, 1.051, 0.98]}, "uniaxial_stress_along_[1 0 0]_unless_another_is_named": {"strain_%": [-1.0, 0.0, 1.0], "stress_GPa": [-4.13, 0.0, 3.83], "volume_change_per_unit_strain": 0.65, "lowest_form": {"direction": ["[0 1 0]", null, "[1 0 0]"], "mean_distance_from_Ti_to_its_2_nearest_O_Å": [1.755, 1.755, 1.757]}, "saddle": {"direction": ["[0 1 0]", null, "[1 0 0]"], "mean_distance_from_Ti_to_its_6_nearest_O_Å": [1.935, 1.94, 1.941]}, "barrier_eV": [1.128, 1.119, 1.064]}}, "run_times": ["r²SCAN relaxation and search for lower states of the perfect supercell, in the DFT code (180 atoms): 201 s on 16 vCPUs (AMD EPYC).", "r²SCAN relaxation and search for lower states, in the DFT code (181 atoms): 248 s on 16 vCPUs (Intel Xeon 6975P-C).", "r²SCAN relaxations and searches for lower states under strain of the perfect supercell, in the DFT code, 4 runs (180 atoms): 239 to 641 s each on 16 vCPUs (AMD EPYC).", "r²SCAN relaxations and searches for lower states under strain, in the DFT code (181 atoms): 1,707 s on 16 vCPUs (Intel Xeon 6975P-C).", "r²SCAN saddle search and search for lower states, in the DFT code (181 atoms): 1,117 s on 16 vCPUs (AMD EPYC 9755).", "r²SCAN saddle searches and searches for lower states under strain, in the DFT code (181 atoms): 2,160 s on 16 vCPUs (AMD EPYC 9755).", "HSE06 relaxation and search for lower states of the perfect supercell, in the DFT code (180 atoms): 38 s on one H200.", "HSE06 relaxation and search for lower states, in the DFT code (181 atoms): 44 s on one H100.", "HSE06 saddle search and search for lower states, in the DFT code (181 atoms): 46 s on one H100.", "PBEsol relaxation and search for lower states of the perfect supercell, in the DFT code (180 atoms): 111 s on 8 vCPUs (AMD EPYC).", "PBEsol relaxation and search for lower states, in the DFT code (181 atoms): 258 s on 8 vCPUs (AMD EPYC 9755).", "PBEsol saddle search and search for lower states, in the DFT code (181 atoms): 311 s on 8 vCPUs (Intel Xeon 6975P-C)."]}